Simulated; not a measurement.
{"formula": "Ba3Pt2ScO9", "space_group": "P-3m1", "property": "magnetic ordering temperature, exchange couplings and magnons", "method": {"name": "r²SCAN linear response, with a classical Monte Carlo", "program": "The DFT code and UppASD 6.0.2", "known_error": "Our tests had too few crystals with such spins to give its error, but a weak ferromagnet's temperature can be over ten times too high."}, "notes": ["These values belong to the calculated collinear order, which may well not be the real one, and another order would have others.", "The spins are turned slightly, with all the electrons free to relax, and the energy is mapped on E = −Σ J e·e over pairs of unit vectors, so a positive J favours parallel spins.", "The response is on a k-mesh of 525 points, with 162 empty bands and a smearing of 0.1 eV.", "The Curie–Weiss temperature is much rougher than an ordering temperature, and can have the wrong sign where couplings compete.", "An element's sites are numbered as they come in the structure.", "The values leave out spin–orbit coupling.", "The remaining notes are on the crystal's structure and ground state.", "Without a U, r²SCAN can turn an insulating oxide or halide with moments into a metal.", "r²SCAN can give a metal moments that are too large, or that the real one lacks, and can choose the wrong order."], "caution": "Some of these results are doubtful; see the notes after them.", "values": {"curie_temperature_K": null}, "structure": {"cell": {"a": 5.752, "c": 7.056}, "sites": [["Ba", "1a", 0, 0, 0], ["Ba", "2d", "1/3", "2/3", 0.328], ["Pt", "2d", "1/3", "2/3", 0.8313], ["Sc", "1b", 0, 0, 0.5], ["O", "3e", 0.5, 0, 0], ["O", "6i", 0.1713, 0.8287, 0.6709]], "relaxed_in": "r²SCAN", "starting_structure": "a calculated one from the Alexandria database"}, "ground_state": {"method": "r²SCAN", "program": "dft", "energy_above_hull_meV_per_atom": 57, "magnetic_order": "ferromagnetic"}, "notes_on_the_results": {"notes": ["None of the figures below is given as a value, since its spins lie on molecules or small clusters, whose atoms turn together, and the model takes each atom for a spin of its own.", "An oxide or a halide without a gap is often a false metal, whose couplings can be far from the real crystal's.", "In this calculation it is a metal. Its spins are Pt 0.32 and O1 0.11 μB, with what they induce around them.", "The chief couplings in meV, each with the first atom's number of such neighbours: Pt–O1 +7.57 (3 at 2.04 Å), −0.39 (6 at 4.55 Å), +0.32 (6 at 6.10 Å), −0.09 (3 at 6.10 Å), +0.29 (6 at 7.33 Å), +0.13 (6 at 7.33 Å); O1–O1 −0.17 (4 at 2.88 Å); Pt–Pt +4.50 (3 at 4.09 Å), +1.62 (3 at 5.73 Å). They are chosen by strength, number and nearness, and the strongest left out is O1–O1 +0.60 (2 at 5.75 Å), +0.12 (4 at 5.75 Å).", "All of one atom's couplings add up to: Pt +42.1, O1 +17.2 meV. The model fades them out between 7 and 14 Å, and each sum is of the faded ones, though the chief couplings are given whole.", "In the model this order is stable against every small turn, so no spiral, canting or other order lies lower.", "In a classical Monte Carlo (UppASD) it orders at 80 K, against 120 K in mean field. Moments this small change their size as they turn, which the model leaves out, so the temperatures may be wrong by a factor of two or more. The Curie–Weiss temperature is +114 K.", "Magnons, by UppASD's linear spin-wave theory without anisotropy: their band is 458 meV wide, and the stiffness D of ħω = Dq² is 596 meV Å². That is an exchange stiffness A of 1.1 pJ/m. The higher magnons would be broadened by the electrons' spin flips. The model holds these small moments at a fixed size, so its magnons may be far off.", "The remaining notes are on the crystal's structure and ground state.", "The Pt ions lie on a symmetry axis and, by a rough count from the net moment, may have their d level partly filled. Uniform strains that split it led to no clearly lower state, but no run started from a Jahn–Teller distortion that alternates from ion to ion. So r²SCAN could have missed a gap that needs such a distortion, or an order of the orbitals or charges.", "The ground state's Fermi level lies about 0.2 eV below a gap of about 0.9 eV, with 1 hole between them for every 15 atoms.", "The moments vanish in a run with spin–orbit coupling, so the magnetic order that is given may exist only without it."]}, "run_times": {"this_property": ["r²SCAN single point (15 atoms, 100 k-points, spin-polarised, light settings): 19 s on 4 vCPUs (Intel Xeon).", "r²SCAN single point with exchange couplings (15 atoms, 525 k-points, spin-polarised): 31 min on 16 vCPUs (Intel Xeon).", "UppASD, classical Heisenberg Monte Carlo temperature scan with the model's ground state and spin waves (5 spins and 677 couplings per cell, supercells of some thousands of spins): 20 s on 16 vCPUs (AMD EPYC).", "Together these used 8.2 vCPU-hours."]}}